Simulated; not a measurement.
{"formula": "Ba2Mg(BO3)2", "space_group": "R-3m", "property": "band gap", "method": {"name": "HSE06, without phonons or spin–orbit coupling, but for the values that name the coupling", "program": "dft"}, "structure": {"cell": {"a": 5.352, "c": 16.565}, "sites": [["Ba", "6c", 0, 0, 0.2238], ["Mg", "3a", 0, 0, 0], ["B", "6c", 0, 0, 0.4101], ["O", "18h", 0.1495, 0.8505, 0.5908]], "relaxed_in": "r²SCAN", "starting_structure": "a calculated one from the Open Quantum Materials Database"}, "values": {"band_gap_eV": 6.61, "gap_type": "direct", "valence_top_at": "Γ", "conduction_bottom_at": "Γ", "least_direct_gap_eV": 6.61, "band_gap_with_spin_orbit_eV": 6.62}, "ground_state": {"method": "r²SCAN", "program": "dft", "energy_above_hull_meV_per_atom": 0, "band_gap_eV": 5.59, "magnetic_order": "none"}, "notes_on_the_results": {"notes": ["The gap with spin–orbit coupling is HSE06's, plus the 0.01 eV that the coupling adds to the gap in r²SCAN on this structure.", "The remaining notes are on the crystal's structure and ground state.", "The crystal's relaxation began in space group C2/m with 11 atoms in the primitive cell, and ended within 0.03 Å of the higher symmetry of space group R-3m."], "on_the_method": {"known_error": "In our tests on 19 crystals other than halides to which it gave over 6 eV, HSE06 missed the measured gap, mostly an edge of absorption, by 0.65 eV on average, and was usually too narrow."}}, "run_times": {"this_property": ["HSE06 single point with band energies (11 atoms, 36 k-points, bands at 4 k-points): 11 s on 16 vCPUs (AMD EPYC).", "r²SCAN+SOC single point with band energies (11 atoms, 72 k-points, with a search for the band edges over many further k-points): 17 s on 16 vCPUs (AMD EPYC).", "Together these used 7.5 vCPU-minutes.", "Of these, the runs added for a study of the band edges with spin–orbit coupling (methods run: r²SCAN+SOC) used 4.5 vCPU-minutes.", "A calculation may also rest on runs that weren't added for it."]}}